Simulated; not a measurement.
{"material": "amorphous Si₅₀Y₂₉La₂₁ oxide", "nominal_atomic_percent": {"La": 7.64, "O": 63.64, "Si": 18.18, "Y": 10.55}, "how_its_cells_were_made": "The learned potential PET-MAD-S 1.6 cooled 6 melts of about 99 atoms (starting temperature 3900 to 4300 K) at 86 to 95 K/ps, with its pressure corrected to DFT's, to 45% of their starting temperature, and then to 300 K in a few ps. VASP, in r²SCAN+rVV10 without spin, then relaxed each glass's atoms and volume at 0 K. Springs kept the hot anions from pairing. So fast a quench leaves more disorder than a real glass has, and the composition may really crystallise or unmix.", "cell": "Number 6 of 6. One cell's values scatter about the glass's.", "atoms_in_the_cell": {"La": 7, "O": 63, "Si": 18, "Y": 11}, "structure": {"method": "A learned potential's quench, last relaxed in r²SCAN+rVV10 by our DFT code.", "cubic_cell_side_angstrom": 11.155, "positions_angstrom": {"La": [[9.2, 9.94, 3.08], [6.03, 2.25, 9.98], [8.32, 8.35, 6.91], [1.67, 8.4, 1.6], [2.2, 2.46, 8.92], [5.57, 10.46, 0.87], [4.87, 5.9, 5.22]], "O": [[2.18, 0.15, 1.21], [8.12, 5.95, 9.19], [10.34, 8.14, 1.63], [7.82, 8.04, 4.47], [0.22, 3.94, 2.53], [8.3, 10.0, 8.63], [3.78, 0.85, 10.32], [4.11, 5.25, 7.4], [5.6, 7.23, 3.33], [5.65, 6.17, 9.71], [3.32, 6.76, 1.94], [6.14, 0.44, 8.07], [2.83, 4.81, 4.29], [8.61, 2.75, 10.19], [2.13, 4.2, 10.7], [9.36, 4.86, 0.35], [2.17, 6.88, 5.84], [6.28, 2.85, 3.38], [7.06, 3.79, 0.87], [4.43, 2.73, 8.35], [6.56, 6.77, 7.18], [10.12, 0.83, 7.4], [4.14, 9.18, 2.52], [8.13, 6.32, 2.36], [9.28, 2.51, 1.68], [9.66, 10.38, 0.5], [0.46, 4.92, 5.52], [6.97, 10.23, 2.71], [7.44, 1.41, 6.05], [0.61, 9.66, 3.4], [1.25, 0.3, 9.88], [10.28, 6.75, 6.95], [5.27, 3.47, 5.89], [9.5, 6.03, 4.46], [1.0, 6.55, 3.46], [7.08, 5.38, 4.69], [9.79, 2.6, 4.26], [3.01, 9.49, 10.84], [2.77, 8.39, 7.86], [4.7, 4.28, 1.73], [2.22, 9.5, 5.54], [6.48, 4.22, 8.1], [9.34, 4.27, 6.55], [4.98, 0.47, 5.47], [0.17, 5.7, 9.43], [8.32, 8.12, 11.11], [2.17, 2.36, 6.36], [5.44, 7.8, 0.69], [7.03, 0.23, 10.44], [6.76, 9.95, 6.18], [10.9, 9.57, 7.59], [0.46, 0.2, 5.5], [0.13, 3.09, 8.3], [2.43, 0.33, 3.84], [2.29, 6.88, 9.98], [0.28, 1.31, 2.61], [9.45, 10.01, 5.46], [4.44, 8.18, 5.73], [0.96, 6.07, 0.85], [2.75, 2.46, 2.65], [5.52, 1.75, 1.1], [5.78, 9.34, 9.46], [10.84, 8.69, 10.17]], "Si": [[4.97, 3.92, 7.43], [1.9, 1.12, 2.47], [2.57, 11.05, 10.75], [8.64, 3.42, 0.51], [6.84, 10.48, 9.1], [1.39, 5.63, 10.5], [1.62, 5.8, 4.72], [4.65, 7.65, 2.11], [7.92, 6.51, 3.94], [5.81, 3.14, 1.89], [6.32, 0.34, 6.41], [10.48, 2.64, 2.8], [1.41, 10.42, 4.54], [2.95, 8.28, 6.27], [10.46, 10.69, 6.5], [9.74, 8.78, 0.23], [10.13, 5.54, 5.9], [6.67, 5.84, 8.48]], "Y": [[4.21, 7.86, 9.6], [10.36, 5.9, 2.18], [7.22, 6.37, 0.25], [0.68, 7.68, 8.45], [5.74, 9.37, 4.32], [10.25, 10.91, 9.47], [7.62, 3.21, 5.03], [2.56, 4.6, 1.94], [3.7, 2.19, 4.88], [0.01, 2.53, 6.23], [9.67, 4.37, 8.96]]}}, "density": {"method": "The volume that VASP's r²SCAN+rVV10 gave after the learned potential's quench.", "known_error": "It was 4% from the measured density (root mean square) in 45 oxide glasses and dense films.", "g_per_cm3": 4.14}, "thermal_conductivity": {"method": "Calculated by the harmonic theory of Allen and Feldman, in r²SCAN+rVV10 without spin, by our plane-wave PAW DFT code. That relaxed the cell's atoms again at its volume, to 0.003 eV/Å, and found its force constants by perturbation theory, at 500 eV and Γ. They were interpolated to 4×4×4 wavevectors, with the long-ranged forces of the Born charges. A mode's diffusivity sums its couplings to the others by the heat flux, and we gave that sum's delta function a Gaussian's standard deviation of 1.2 meV, which is four spacings of the lower half of the modes. The modes have Bose–Einstein statistics, and the structure is frozen at every temperature. Anharmonicity, the long free paths of sound waves, any electrons' heat and a film's interfaces are left out.", "known_error": "It usually reads low, and it failed its check on films. For about 55 bulk oxide glasses at room temperature, it gave a median 0.8 of the measured value, and 0.65 to 1.1 for eight in ten. About a quarter of those were measured as diffusivities, which we multiplied by our own heat capacities. For 19 oxide and nitride films the median was 0.8 too, but that range was 0.5 to 1.6, and it predicted the changes between one laboratory's films no better than assuming none. In–Zn and In–Ga–Zn oxides read 0.45 to 0.75, and no oxide of Hf or Zr could be checked. Other temperatures are nearly unchecked, and the cold values can be much lower still, as Si₃N₄'s was at 100 K.", "cautions": ["Some of these results are doubtful; see the notes after them."], "at_300_k_w_per_m_k": 0.682, "along_x_y_and_z_at_300_k_w_per_m_k": [0.727, 0.583, 0.737], "by_temperature_w_per_m_k": {"100 K": 0.395, "150 K": 0.513, "200 K": 0.59, "250 K": 0.643, "300 K": 0.682, "400 K": 0.735, "500 K": 0.767, "600 K": 0.787}, "notes_on_the_results": {"cautions": ["In this cell, some interpolated modes away from Γ are imaginary, and are left out."]}}, "dielectric_response": {"method": "Perturbation theory in r²SCAN+rVV10 by our DFT code, on a shifted 2×2×2 mesh, with the ions' part from the harmonic modes at Γ. One soft mode can dominate that part in a cell.", "known_error": "These weren't themselves checked against measurements. In 356 oxide cells both constants were a median 2% above those of a method in VASP, whose static constant erred by about 25% against measured oxides. That one was 1.6 to 1.8 times too high for five of nine films with much La or Zr, and only 0.4 to 0.6 of the four highest measured constants, those of Nb₂O₅, SrTa₂O₆, LaLuO₃ and a bismuth borate.", "electronic_dielectric_constant": 3.1, "static_dielectric_constant": 11.7, "mean_born_charges_e": {"La": 4.0, "O": -2.0, "Si": 3.16, "Y": 3.72}}, "run_times": ["r²SCAN+rVV10 relaxation, perturbation theory with a field and Allen–Feldman sums in our DFT code (99 atoms): 514 s on 16 vCPUs (AMD EPYC)."]}